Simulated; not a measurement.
{"formula": "LaPuO2I2", "space_group": "P4mm", "property": "altermagnetism and spin splitting", "method": {"name": "r²SCAN+rVV10", "program": "dft", "known_error": "Its classing of a given order agreed with a second analysis for all 137 antiferromagnets in our tests, so it is as sure as the calculated order and structure."}, "notes": ["These values belong to the calculated collinear order, which may well not be the real one, and another order would have others.", "In the calculated order, spins are opposed in half of the Pu–Pu pairs at 4.09 Å and in half at 5.78 Å. The real crystal's pattern can be another.", "The values leave out spin–orbit coupling.", "The remaining notes are on the crystal's structure and ground state.", "A partly filled 5f shell has several states in r²SCAN, and a calculation can end in one that is up to 0.1 eV per atom above the lowest, with another gap and another ranking of the magnetic orders.", "The moments on plutonium are the spins alone, without the orbital moment, which opposes the spin and is usually as large or larger. The real moments on plutonium, and their order, may be quite different, or they may vanish. With five 5f electrons plutonium's real moment is about 1 μB at most, and with six it is zero, so a larger spin here doesn't mean a larger real moment.", "r²SCAN puts the filled 5f levels of plutonium too high and the empty ones too low, so the real gap may be much wider than r²SCAN's, as it was by 1.5 to 2 eV in our tests of three dioxides.", "r²SCAN+rVV10 can choose the wrong magnetic order, or give one to a crystal that really has none."], "caution": "The crystal's structure or ground state is in some doubt; see the notes after the results.", "structure": {"cell": {"a": 4.086, "c": 9.183}, "sites": [["La", "1a", 0, 0, 0], ["Pu", "1b", 0.5, 0.5, 0.2591], ["O", "2c", 0.5, 0, 0.1331], ["I", "1a", 0, 0, 0.4588], ["I", "1b", 0.5, 0.5, 0.7943]], "relaxed_in": "r²SCAN+rVV10", "starting_structure": "a calculated one from the Open Quantum Materials Database"}, "values": {"is_altermagnet": false, "largest_spin_moment_within_a_sphere_μB": 4.36}, "ground_state": {"method": "r²SCAN+rVV10", "program": "dft", "energy_above_hull_meV_per_atom": 7, "magnetic_order": "antiferromagnetic"}, "notes_on_the_results": {"notes": ["It isn't an altermagnet, since a translation takes one spin's atoms to the other's, which makes the two spins' bands the same at every k-point. None of the orders that were searched is one.", "The remaining notes are on the crystal's structure and ground state.", "In its magnetic order, a distortion shifts atoms by up to 0.02 Å, which is averaged out in the structure that is given.", "The ground state's band edges weren't searched for again with spin–orbit coupling, so its gap with that may be too wide."]}}